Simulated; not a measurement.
{"step": "SiCl* → Cl* + Si*", "face": "Ni(111)", "about": "Part of a network of reactions for the thermal atomic layer deposition of Ni on itself. The slab was cut from the crystal at rev-vdW-DF2's lattice (a = 3.497 Å), and is 6.1 Å thick, with its lowest 50% of atoms held. It's a magnet in rev-vdW-DF2, with up to 0.7 μB on an atom, and the learned potentials that proposed its structures take no spin. In rev-vdW-DF2's tests of this slab with Cl, CO and an adatom, a finer k-mesh than the energies' moved an energy of adsorption by up to 0.01 eV (0.8%), a wider cell (where the site was the same) by 0.007 eV (0.4%), and more held layers by 0.01 eV (0.6%), where the percentages are of those energies' mean size. r²SCAN+rVV10 makes the clean slab a stronger magnet than rev-vdW-DF2 does (0.81 μB an atom against 0.65), and can stand apart on it: counted from CH₄ and H₂, it puts a C atom 0.48 eV higher, against at most 0.13 on the pure metals without spin.", "method": "Plane-wave PAW DFT in our DFT code. rev-vdW-DF2 made the structures and vibrations, from starts that learned potentials proposed, and r²SCAN+rVV10, optB88-vdW and RPBE are single points on those structures. optB88-vdW is close kin to rev-vdW-DF2, so their agreement shows little, and RPBE has no dispersion, so it binds large fragments too weakly. A star marks what is adsorbed. Each fragment is alone in its cell on a clean face, where a film that grows is crowded and rough. Energies are electronic, with no zero-point energy unless they say so. The slab is Ni64, with its lowest 32 atoms held, in a cell of 0.85 nm² by 22.5 Å, with a dipole correction. Its k-mesh is 2×2 shifted for structures and 3×3 shifted for energies, which are extrapolated from a Gaussian smearing of 0.2 eV. Each energy had a search for lower electronic states. rev-vdW-DF2's also tested for a magnet, and the other methods have spin only where it found one. Wavenumbers are with the slab held still, so by the reduced mass the stretch of a bond to one of its atoms is too low, by up to about half where that atom is much the lighter. Reactants and products are each at their lowest found, and apart, from runs that aren't among those timed here. Atoms count as bonded within 1.22 times the sum of their covalent radii plus 0.1 Å, and hollows of different stacking aren't told apart.", "search": "The learned potential PET-MAD began 18 scans and 40 guesses with the bonds half made, and refined the lowest, which it also tried at 24 other places. Another learned potential climbed from 32 copies of the lowest tops. DFT tried 3 of the lowest paths, and a lower one may exist. Moves between sites and conformers are taken to be faster than the step. One calculator jumped between all these structures, which is the likely cause of any warning on its trajectory's energy.", "known_errors": ["Against 15 barriers of small molecules on Ru, Rh, Ir and NiAl, derived from measurements (three are those of functionals that match molecular beams, one of them RPBE), the mean absolute error was 0.41 eV (46% of the mean size) in rev-vdW-DF2, 0.50 (55%) in r²SCAN+rVV10, 0.35 (39%) in optB88-vdW and 0.16 (18%) in RPBE. On average rev-vdW-DF2 put the 7 from the gas 0.56 eV (77%) too low, the 5 splittings on the surface 0.29 eV (31%) too low and the 3 recombinations 0.28 eV (22%) too high. In rev-vdW-DF2, 29 differences between them of over 0.2 eV (0.87 on average) were 58% off, and 86% had the right sign. So rev-vdW-DF2 missed our pass mark (0.2 eV and 25%, with differences under 50% off and 85% right in sign). RPBE met it. Trends between faces are barely tested. No measured case had a halogen, a precursor or a large ligand, or was on Mo or a silicide.", "A random 162 steps were searched again on PET-MAD alone, about three times as hard and from another seed. In rev-vdW-DF2 its top was over 0.1 eV lower (about 14% of a typical barrier) in 24, and that much higher in 11. Only 10 of the lower ones were converged saddles that lead to the products, and those were at most 0.5 eV lower.", "As a test of the program alone, VASP made r²SCAN+rVV10 single points on the same structures for 1099 steps of smaller fragments without spin. Its barriers differed from our DFT code's by a mean 0.004 eV (0.6% of their mean size), and by at most 0.03."], "outcome": "The top is a saddle that was converged on DFT's forces, with a negative curvature along its mode. DFT relaxations from its two sides gave the structures before and after it. Those could stop at 0.05 eV/Å, so either may be a shelf and no true minimum.", "top_above_the_reactants_eV": {"rev-vdW-DF2": 0.65, "r²SCAN+rVV10": 0.59, "optB88-vdW": 0.64, "RPBE": 0.92, "range": "0.33 eV, 47% of their mean size (0.06 eV without RPBE)"}, "reaction_energy_eV": {"rev-vdW-DF2": 0.02, "r²SCAN+rVV10": -0.14, "optB88-vdW": 0.03, "RPBE": 0.39, "range": "0.53 eV, 366% of their mean size (0.17 eV without RPBE)", "signs": "differ, but only by RPBE's"}, "rates": {"about": "By transition-state theory, at kT/h over the highest in free energy of the top and the two sides, with no tunnelling, diffusion or count of equivalent paths. Where two fragments meet, a constant is per site, and is to be multiplied by both coverages. The adsorbate's atoms vibrate harmonically on a rigid slab, with imaginary modes and those under 50 cm⁻¹ raised to that, which understates the entropy of what is loosely bound.", "°C": [200, 300, 400], "forward": {"rev-vdW-DF2_zero_point_change_to_the_top_eV": -0.03, "rev-vdW-DF2_prefactor_over_the_top_at_300_°C_per_s": "3.6e+12", "log10_rate_constant_per_s": {"rev-vdW-DF2": [5.9, 7.1, 7.9], "r²SCAN+rVV10": [6.5, 7.6, 8.3], "optB88-vdW": [6.0, 7.1, 8.0], "RPBE": [3.0, 4.7, 5.9], "range": [3.5, 2.9, 2.4], "range_without_RPBE": [0.6, 0.5, 0.4]}}, "backward": {"rev-vdW-DF2_zero_point_change_to_the_top_eV": -0.02, "rev-vdW-DF2_prefactor_over_the_top_at_300_°C_per_s": "1.1e+13", "log10_rate_constant_per_s": {"rev-vdW-DF2": [6.5, 7.7, 8.5], "r²SCAN+rVV10": [5.4, 6.8, 7.7], "optB88-vdW": [6.7, 7.8, 8.6], "RPBE": [7.5, 8.5, 9.2], "range": [2.1, 1.7, 1.5], "range_without_RPBE": [1.3, 1.0, 0.9]}}}, "in_rev-vdW-DF2": {"apart": {"SiCl*": "Si to 3 Ni", "Cl*": "Cl to 3 Ni", "Si*": "Si to 3 Ni"}, "along_the_path": {"before": {"eV_against_the_top_on_the_structures_mesh": -0.05, "parting_Si1–Cl2_Å": 2.34, "bonded": "Si to 3 Ni; Cl to 1 Ni"}, "top": {"eV_against_the_top_on_the_structures_mesh": 0.0, "parting_Si1–Cl2_Å": 2.47, "bonded": "Si to 3 Ni; Cl to 1 Ni"}, "after": {"eV_against_the_top_on_the_structures_mesh": -0.62, "parting_Si1–Cl2_Å": 4.32, "bonded": "Si to 3 Ni; Cl to 3 Ni"}}, "at_the_top": {"bonds_to_the_slab_Å": {"Si1–Ni(s)": [2.2, 2.21, 2.44], "Cl2–Ni(s)": [2.27]}, "own_bonds_Å": {"Si1–Cl2": 2.47}, "bader_charge_e": 0.16, "bader_charges_e": {"Si1": 0.69, "Cl2": -0.53}, "work_function_eV": {"clean": 5.33, "with_it": 5.26}, "d_band_centre_of_the_bonded_atoms_when_clean_eV": -1.46, "moment_of_the_cell_μB": {"clean": 41.45, "with_it": 40.24}, "largest_move_of_a_slab_atom_Å": 0.07, "wavenumbers_cm-1": "78i 29 111 198 233 301", "structure_Å": "Si1 0.00 0.00 1.76; Cl2 2.08 -1.24 2.23; Ni(s) -1.02 -0.90 0.03; Ni(s) 1.52 -0.87 0.06; Ni(s) 0.28 1.34 0.03"}}, "run_times": ["a search for a fragment's poses with the learned potential PET-MAD (66 atoms): 211 s on 16 vCPUs (Intel Xeon).", "a search for a step's saddles with the learned potential PET-MAD (66 atoms): 922 s on 16 vCPUs (AMD EPYC).", "rev-vdW-DF2 search for a saddle and its ends in our DFT code, with the learned potential PET-MAD choosing the steps (66 atoms): 5,850 s on 16 vCPUs (Intel Xeon).", "rev-vdW-DF2 relaxation of a slab in our DFT code (64 atoms): 78 s on 16 vCPUs (AMD EPYC).", "rev-vdW-DF2 single point on a slab in our DFT code, with a search for lower electronic states, 3 runs (64 to 66 atoms): 145 to 204 s each on 16 vCPUs (AMD EPYC, Intel Xeon).", "r²SCAN+rVV10 single point on a slab in our DFT code, with a search for lower electronic states, 2 runs (64 to 66 atoms): 481 to 550 s each on 16 vCPUs (AMD EPYC, Intel Xeon).", "optB88-vdW single point on a slab in our DFT code, with a search for lower electronic states, 2 runs (64 to 66 atoms): 158 to 194 s each on 16 vCPUs (AMD EPYC).", "RPBE single point on a slab in our DFT code, with a search for lower electronic states, 2 runs (64 to 66 atoms): 225 to 316 s each on 16 vCPUs (Intel Xeon).", "searches for saddles and their ends with a learned potential, and not DFT (66 atoms): 25 s on one shared H100.", "rev-vdW-DF2 force constants of an adsorbate by finite differences in our DFT code (66 atoms): 419 s on 16 vCPUs (Intel Xeon)."]}